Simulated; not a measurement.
{"property": "how strain changes a hop's barrier", "host": "monoclinic ZrO2", "formula": "ZrO2", "defect": "an interstitial Na", "symbol": "Na_i", "method": "Plane-wave PAW DFT, in a supercell of 144 sites with one k-point away from Γ, Gaussian smearing of 0.01 eV and no symmetry, at 0 K and without vibrations, dispersion or spin–orbit coupling. The starts are the lowest form and the highest saddle of the lowest path for long-range travel that a search with elastic bands had found in r²SCAN, without strain and with an older build. r²SCAN relaxed the atoms to 0.005 eV/Å without strain, and to 0.01 at each strain of the series. The saddle, to twice those forces, came from a minimum-mode search that tested its curvature and order once but not its ends, and was mostly followed by relaxations across that mode and our own Newton steps along it. HSE06 and PBEsol each moved the atoms again, without strain. Each method has its own lattice and elastic constants, and its cutoff's middle is 570 eV in r²SCAN, 510 eV in HSE06 and 510 eV in PBEsol. Each relaxed cell was searched for lower electronic states. A strained one starts from the unstrained structure and magnetic order, so another form may come lower under strain. Dipoles come from the stress less the perfect supercell's, averaged over the defect's own symmetry. Charged formation energies have Kumagai and Oba's correction, with r²SCAN's static permittivity and its slope in the strain. Their dipoles take the band edge's own slope, in place of the program's estimated offset. A barrier is a plain difference of energies.", "known_error": "This kind missed its check against measurements. The main methods missed five measured migration volumes, all small, by 93% of their mean size on average. Only one was in a host with a gap, germanium, where r²SCAN has the right sign but over twice the size. No saddle's anisotropy was checked. A migration volume can depend on the supercell's size, mostly in oxides and Ge. In r²SCAN a larger supercell changed 13 of 77 migration volumes by over 10% and 0.5 Å³, with a median of 19% among those. Ten of them were among the 32 in oxides, and two among the five in Ge.", "definitions": "Strain and stress are positive in tension. The conventional cell's a lies along x and its b in the plane of x and y, and tensors are listed as xx, yy, zz, yz, xz and xy. The elastic dipole is minus the formation energy's slope in the strain, with the atoms' chemical potentials fixed. The relaxation volume is that energy's slope in the pressure, where 1 Å³ is 6.24 meV/GPa. It's the crystal's change of volume at a fixed number of sites. An atom's listed neighbours are only its nearest, and may leave out bonds that are over about a tenth longer. A charged defect's values depend on where its electrons go, and have the Fermi level tied to the valence band's top unless they name the conduction band. Where a strain splits either edge, dipoles and slopes take its mean. The barrier is the saddle's energy over the lowest form's, which needn't lie beside it, and leaves out the defect's formation. The migration dipole is the saddle's less the mean over the lowest form's orientations, and a positive migration volume means that pressure raises the barrier. Under biaxial strain the crystal is a film on the named plane with a free face, and under uniaxial stress a bar along the named direction with free sides, both by linear elasticity.", "notes": ["Another saddle on the path lay within 0.15 eV of this one, and could become the highest under strain.", "Another path's top lay within 0.15 eV of this saddle, and could come lower under strain.", "This charge needn't be the stable one at a given Fermi level.", "Without strain, one such path runs only within one plane, or any equivalent one, and the search found none as low that spreads further."], "host_crystal": {"space_group": "P2_1/c", "a_b_c_Å": {"r²SCAN": [5.153, 5.225, 5.33], "HSE06": [5.15, 5.197, 5.323], "PBEsol": [5.128, 5.211, 5.296]}, "β_in_r²SCAN_degrees": 99.4, "volume_per_atom_Å3": {"r²SCAN": 11.8, "HSE06": 11.71, "PBEsol": 11.63}, "bulk_modulus_GPa": {"r²SCAN": 176, "HSE06": 203, "PBEsol": 170}, "elastic_constants_in_r²SCAN_GPa": {"C11": 320, "C12": 175, "C13": 88, "C15": 48, "C22": 399, "C23": 166, "C25": -6, "C33": 248, "C35": 9, "C44": 86, "C46": -10, "C55": 89, "C66": 130}, "band_gap_eV": {"r²SCAN": 4.15, "HSE06": 5.3, "PBEsol": 3.59}, "gap_under_pressure_meV_per_GPa": {"r²SCAN": 0.8, "HSE06": -3.6, "PBEsol": 6.0}}, "lowest_form": {"charge": 1, "net_spin_μB": 0, "structure_in_r²SCAN": {"point_group_within_0.1_Å": "1", "in_words": "One Na lies between the sites, with 5 O at 2.05 to 2.27 Å, 1 Zr at 2.46 Å, 1 Zr at 2.71 Å and 2 Zr at 2.88 to 2.91 Å.", "nearest_atoms_Å": ["Na 0.00 0.00 0.00", "O 0.59 1.18 -1.57", "O 1.13 -1.61 -0.59", "O -1.81 -1.05 0.49", "O 0.03 1.92 1.14", "O 0.56 -0.65 2.10", "Zr -1.28 0.47 2.04", "Zr 2.38 -0.01 -1.31", "Zr -0.71 2.67 -0.80", "Zr -0.69 -2.71 -0.81"]}, "Bader_charges_and_volumes_in_r²SCAN": "Na +0.82 e and 6.1 Å³; the perfect host's O -1.34 e and 12.7 Å³; the perfect host's Zr +2.69 e and 10.0 Å³", "elastic_dipole_eV": {"r²SCAN": [5.8, 11.1, 9.4, 0.3, -4.6, -2.0], "HSE06": [6.5, 11.6, 10.5, 0.5, -4.6, -1.9], "PBEsol": [5.4, 10.9, 9.1, 0.1, -4.4, -2.1]}, "relaxation_volume_Å3": {"r²SCAN": 8.4, "HSE06": 7.9, "PBEsol": 8.4}, "relaxation_volume_with_the_Fermi_level_at_the_conduction_band_Å3": {"r²SCAN": 8.5, "HSE06": 7.3, "PBEsol": 9.4}}, "saddle": {"charge": 1, "net_spin_μB": 0, "structure_in_r²SCAN": {"point_group_within_0.1_Å": "1", "in_words": "One Na lies between the sites, with 2 O at 1.97 to 2.03 Å, 3 O at 2.23 to 2.43 Å and 3 Zr at 2.65 to 2.83 Å. One Zr lies between the sites, with 6 O at 1.98 to 2.25 Å and 1 Na at 2.65 Å. One O has 1 Na at 1.97 Å and 3 Zr at 2.05 to 2.12 Å, and lies 0.54 Å from a site of O, which in the perfect crystal has 4 neighbours at a mean 2.21 Å. A site of Zr, which in the perfect crystal has 7 neighbours at a mean 2.16 Å, is empty, with 6 O at 2.10 to 2.36 Å and 1 O at 2.78 Å from its middle. The host's other largest moves are O by 0.49 Å.", "nearest_atoms_Å": ["O -1.44 0.97 1.20", "Na 0.42 0.66 0.60", "Zr 0.95 -0.75 -1.57", "O 1.26 -2.59 -0.94", "O 2.17 -0.04 -0.13", "Zr -2.65 -0.48 1.98", "O -0.56 0.65 -1.54", "O 1.63 -1.50 -3.38", "Zr -0.50 2.29 2.54", "Zr -2.26 1.74 -0.60", "O 2.10 0.88 -2.49", "O 1.34 1.15 2.58", "O 0.82 -1.41 1.80", "O -0.92 -1.91 -2.01", "O -1.68 -2.04 0.85", "Zr 2.58 -0.53 2.00"]}, "Bader_charges_and_volumes_in_r²SCAN": "Na +0.84 e and 6.6 Å³; Zr +2.55 e and 10.3 Å³; O -1.34 e and 11.7 Å³", "elastic_dipole_eV": {"r²SCAN": [15.6, 23.0, 13.9, 7.8, -0.2, -4.3], "HSE06": [17.1, 24.3, 16.5, 7.6, -0.8, -4.5], "PBEsol": [15.3, 22.0, 14.0, 7.6, 0.1, -4.3]}, "relaxation_volume_Å3": {"r²SCAN": 13.5, "HSE06": 14.1, "PBEsol": 13.9}, "relaxation_volume_with_the_Fermi_level_at_the_conduction_band_Å3": {"r²SCAN": 13.7, "HSE06": 13.6, "PBEsol": 14.9}}, "hop": {"largest_moves_between_its_ends": "Na by (-0.9, -2.3, -0.1) Å", "barrier_eV": {"r²SCAN": 2.47, "HSE06": 2.49, "PBEsol": 2.32}, "migration_dipole_eV": {"r²SCAN": [9.8, 11.9, 4.4, 7.8, 4.4, -4.3], "HSE06": [10.6, 12.8, 6.0, 7.6, 3.8, -4.5], "PBEsol": [9.9, 11.2, 4.9, 7.6, 4.5, -4.3]}, "migration_volume_Å3": {"r²SCAN": 5.1, "HSE06": 6.3, "PBEsol": 5.5}, "slopes_of_the_barrier": {"meV_per_%_of_biaxial_strain": {"(0 0 1)": {"r²SCAN": -157, "HSE06": -161, "PBEsol": -148}}, "meV_per_%_of_strain_under_uniaxial_stress": {"[1 0 0]": {"r²SCAN": -21, "HSE06": -28, "PBEsol": -24}}}, "classical_rates_with_an_assumed_prefactor_of_1e13_per_s": {"at_400_°C": {"log10_of_hops_per_s": {"r²SCAN": -5.5, "HSE06": -5.6, "PBEsol": -4.4}, "factor_at_1_GPa_of_pressure": {"r²SCAN": 0.58, "HSE06": 0.51, "PBEsol": 0.55}, "range_of_the_methods_in_decades": 1.2}}}, "agreement_of_the_methods": "Each of the defect's volumes and slopes has 3 methods. Of the 7 that aren't close to zero, they agree on every sign, and their range is a median 9% of the largest size.", "series_in_r²SCAN": {"hydrostatic_pressure": {"volume_change_%": [-1.5, 0.0, 1.5], "pressure_GPa": [2.44, 0.0, -2.84], "lowest_form": {"mean_distance_from_Na_to_its_5_nearest_O_Å": [2.137, 2.151, 2.169]}, "saddle": {"mean_distance_from_Na_to_its_2_nearest_O_Å": [1.991, 1.999, 2.007]}, "barrier_eV": [2.544, 2.467, 2.369]}, "biaxial_strain_on_(0 0 1)": {"strain_%": [-2.0, -1.0, 0.0, 1.0, 2.0], "stress_GPa": [-7.99, -4.03, 0.0, 3.92, 7.67], "volume_change_per_unit_strain": 0.99, "lowest_form": {"mean_distance_from_Na_to_its_5_nearest_O_Å": [2.142, 2.143, 2.151, 2.161, 2.173]}, "saddle": {"mean_distance_from_Na_to_its_2_nearest_O_Å": [1.981, 1.989, 1.999, 2.009, 2.022]}, "barrier_eV": [2.769, 2.62, 2.467, 2.307, 2.144]}, "uniaxial_stress_along_[1 0 0]": {"strain_%": [-1.0, 0.0, 1.0], "stress_GPa": [-2.08, 0.0, 2.22], "volume_change_per_unit_strain": 0.52, "lowest_form": {"mean_distance_from_Na_to_its_5_nearest_O_Å": [2.144, 2.151, 2.159]}, "saddle": {"mean_distance_from_Na_to_its_2_nearest_O_Å": [1.993, 1.999, 2.005]}, "barrier_eV": [2.484, 2.467, 2.441]}}, "run_times": ["r²SCAN relaxation and search for lower states of the perfect supercell, in the DFT code (144 atoms): 147 s on 8 vCPUs (AMD EPYC).", "r²SCAN relaxation and search for lower states, in the DFT code (145 atoms): 193 s on 8 vCPUs (AMD EPYC).", "r²SCAN relaxations and searches for lower states under strain of the perfect supercell, in the DFT code, 3 runs (144 atoms): 333 to 593 s each on 8 vCPUs (AMD EPYC).", "r²SCAN relaxations and searches for lower states under strain, in the DFT code (145 atoms): 1,248 s on 8 vCPUs (AMD EPYC).", "r²SCAN saddle search and search for lower states, in the DFT code (145 atoms): 665 s on 8 vCPUs (AMD EPYC).", "r²SCAN saddle searches and searches for lower states under strain, in the DFT code (145 atoms): 1,660 s on 8 vCPUs (AMD EPYC).", "HSE06 relaxation and search for lower states of the perfect supercell, in the DFT code (144 atoms): 37 s on one H200.", "HSE06 relaxation and search for lower states, in the DFT code (145 atoms): 30 s on one H200.", "HSE06 saddle search and search for lower states, in the DFT code (145 atoms): 33 s on one H200.", "PBEsol relaxation and search for lower states of the perfect supercell, in the DFT code (144 atoms): 89 s on 8 vCPUs (AMD EPYC).", "PBEsol relaxation and search for lower states, in the DFT code (145 atoms): 77 s on 8 vCPUs (AMD EPYC).", "PBEsol saddle search and search for lower states, in the DFT code (145 atoms): 111 s on 8 vCPUs (AMD EPYC)."]}